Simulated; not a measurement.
{"formula": "BiRuSe", "space_group": "P2_1/c", "property": "point defect", "of": {"defect": "F on Se's site"}, "method": {"name": "r²SCAN supercell at one k-point, searched from several starting structures in PBEsol, corrected for its size, and set against HSE06's band edges", "program": "VASP 6.6.1, with our DFT code for the band edges and the permittivity, and pydefect 0.10.1 for the correction"}, "notes": ["Charges from +1 to −1 were calculated, in a supercell of 48 atoms whose images lie 9.7 Å apart. There, at one mean-value k-point, away from Γ, VASP relaxed eleven defect structures with PBEsol, and then, with r²SCAN, the best at each charge that the defect held. A relaxation stops, often at its first step in the second functional, once it is predicted to gain under 4 meV more in the first or 8 meV in the second, and that gain is counted. One that runs out of steps may have up to 50 meV left. The size correction (after Kumagai and Oba) uses a static permittivity of 35 to 39 by axis.", "F₂ is taken as no richer than at 1000 K and 1 bar, and all else is at 0 K.", "Only the nearest neighbours are listed, so longer bonds may be left out.", "The remaining notes are on the crystal's structure and ground state.", "Without spin–orbit coupling, the gap in r²SCAN of a compound of Pb, Bi or Po can be far wider than the real one, as it is in PbTe and Bi₂Te₃."], "structure": {"cell": {"a": 6.55, "b": 6.444, "c": 6.568, "beta": 113.34}, "sites": [["Bi", "4e", 0.145, 0.1375, 0.3749], ["Ru", "4e", 0.2966, 0.5123, 0.3024], ["Se", "4e", 0.3524, 0.6356, 0.6761]], "relaxed_in": "r²SCAN", "starting_structure": "a calculated one, made by putting other elements into a structure from the Materials Project or the Crystallography Open Database and relaxing it with the learned potential PET-OMat"}, "values": {"host_band_gap_eV": 0.94, "stable_charges": [1, -1], "transition_levels": [{"charges": "+1/-1", "above_valence_band_eV": 0.69, "below_conduction_band_eV": 0.26}], "formation_energy_with_fermi_level_at_valence_band_top_eV": {"+1": 2.15, "0": 3.0, "-1": 3.52}, "formation_energy_with_fermi_level_in_mid_gap_eV": 2.62, "growth_for_these_energies": {"favours_the_defect": "most", "chemical_potentials_from_elements_at_0_K_eV": {"F": -3.48, "Se": -0.9}, "in_equilibrium_with": ["elemental Bi", "elemental Ru", "solid BiF₃ from the Materials Project"]}}, "ground_state": {"method": "r²SCAN", "program": "our DFT code", "energy_above_hull_meV_per_atom": 0, "magnetic_order": "none"}, "notes_on_the_results": {"notes": ["Aligned by the mean electrostatic potential, HSE06's valence-band top lies 0.33 eV below r²SCAN's, and its conduction-band bottom 0.13 eV above r²SCAN's, whose gap is 0.49 eV with the supercell's settings. These values leave out spin–orbit coupling, which narrows the ground state's gap by 0.05 eV. Unless it is said below, a deep level stays put while those edges move, so its depth changes by that edge's shift.", "The level (+1/−1) takes more than one electron at once (negative U), and there the charge 0 lies 0.17 eV higher.", "At a charge of +1, it has 2 Ru at 2.18 to 2.23 Å and 1 Bi at 2.98 Å, where Se had 3 Ru at 2.44 to 2.49 Å and 1 Bi at 2.84 Å (of which 1 Ru is now 2.92 Å away), and lies 0.3 Å off the site. At a charge of −1, it has 1 Bi at 2.32 Å and 2 Ru at 2.67 to 2.81 Å, where Se had 3 Ru at 2.44 to 2.49 Å and 1 Bi at 2.84 Å (of which 1 Ru is now 2.88 Å away), and lies 0.4 Å off the site.", "The following capture's numbers are only for information, and aren't settled, since its level may in truth be shallow. At a charge of −1 the defect can capture a hole from the valence-band top, which frees 0.51 eV. The atoms then move, by 5.0 amu^½ Å in mass-weighted distance, and give 0.10 eV to phonons, so the emission peaks at 0.41 eV. By the forces that set off that motion, the phonons' mean energy is 27 meV, and so the Huang–Rhys factor is 3.6. That makes the band 0.12 eV wide at half its height in the cold, and 0.18 eV at 300 K. The two states' parabolas cross 0.43 eV up, which is the classical barrier to capture without light. Any error in HSE06's gap passes into these energies. This capture is at the level (0/−1), 0.51 eV above the valence-band top and 0.43 eV below the conduction-band bottom. That isn't among the levels above, since the state at a charge of 0 misses being stable by 0.17 eV where it comes nearest. In that state, with one unpaired electron and 55% of the atoms' spin on four Ru and one Bi, it has 2 Ru at 2.20 to 2.25 Å and 1 Bi at 2.84 Å, where Se had 3 Ru at 2.44 to 2.49 Å and 1 Bi at 2.84 Å (of which 1 Ru is now 2.89 Å away), and lies 0.3 Å off the site."], "on_the_method": {"known_error": "Twenty donors' levels were 0.15 eV from measured ones on average, but the seven deeper than 0.1 eV were 0.4 off and the worst 1.4; formation energies were 0.5 eV off for Schottky and Frenkel pairs, nearly all in halides, and a like calculation of neutral oxygen vacancies was 0.8 eV off."}}, "run_times": {"this_property": ["Our DFT code, r²SCAN single point (12 atoms, 40 k-points): 11 s on 4 vCPUs (AMD EPYC).", "Our DFT code, HSE06 single point with band energies (12 atoms, 64 k-points, bands at 6 k-points): 3.3 min on 16 vCPUs (AMD EPYC).", "Our DFT code, HSE06 single point (12 atoms, 64 k-points): 2.4 min on 16 vCPUs (AMD EPYC).", "Our DFT code, r²SCAN single point with band energies (12 atoms, 80 k-points, bands at 4 k-points): 16 s on 4 vCPUs (AMD EPYC).", "Our DFT code, r²SCAN DFPT Γ-point phonons, permittivity and Born charges with their ground state (12 atoms, 150 k-points, further k-points of its own for the field's response): 4.4 min on 16 vCPUs (AMD EPYC).", "pydefect, finite-size charge corrections, 11 runs: 2 s each on 4 vCPUs (AMD EPYC), summing to 22 s.", "Its runs, timed or not, include those on the perfect crystal, and any on an element, but not those behind its hull of competing phases."]}}